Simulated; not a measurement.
{"formula": "BiMoF6", "space_group": "R-3", "property": "electronic permittivity and Born charges", "method": {"name": "HSE06 perturbation theory, with the ions held, on the structure from r²SCAN+U (U = 2.7 eV on Mo), in its magnetic order", "program": "dft", "known_error": "In our tests of HSE06 on 15 magnetic insulators, beside four in which it gave no value or didn't finish, the electronic permittivity was typically 6% from the measured one, and no crystal's mean error was much over 10%, except in two compounds of Eu, whose values were 20 and 51% too high, but no tested crystal had a moment on a 4d or 5d metal."}, "notes": ["The indices and the reflectance, at normal incidence, hold well below the gap and above the vibrations, and the polarisability is by Clausius and Mossotti's relation. A single permittivity is a mean over directions, and the single index and the reflectance follow from the mean electronic permittivity. The principal indices are listed lowest first, and the birefringence is their spread.", "Tensors have x along a and y in the plane of a and b, and a Born tensor is that of the atom at its site's listed position, with a row for each direction of the field.", "The structure's stability wasn't tested in HSE06.", "The values leave out spin–orbit coupling.", "The remaining notes are on the crystal's structure and ground state.", "The gap in r²SCAN+U may be too narrow, but a U on Mo or W can also open a gap in a crystal that is really a metal.", "r²SCAN+U can choose the wrong magnetic order, or give one to a crystal that really has none."], "caution": "The crystal's structure or ground state is in some doubt; see the notes after the results.", "values": {"electronic_permittivity": 2.66, "refractive_index": 1.63, "principal_refractive_indices": [1.615, 1.615, 1.663], "birefringence": 0.048, "reflectance_below_the_gap": 0.058, "electronic_polarisability_Å3_per_formula_unit": 11.0, "electronic_permittivity_tensor": [[2.61, 0, 0], [0, 2.61, 0], [0, 0, 2.76]], "born_charges_e": [{"site": "Bi", "mean": 4.42, "tensor": [[4.27, -0.43, 0], [0.43, 4.27, 0], [0, 0, 4.72]]}, {"site": "Mo", "mean": 3.61, "tensor": [[3.4, 0.64, 0], [-0.64, 3.4, 0], [0, 0, 4.02]]}, {"site": "F", "mean": -1.34, "tensor": [[-1.63, -0.58, 1.04], [-0.51, -0.93, 0.58], [0.99, 0.58, -1.46]]}]}, "structure": {"cell": {"a": 5.388, "c": 15.496}, "sites": [["Bi", "3a", 0, 0, 0], ["Mo", "3b", 0, 0, 0.5], ["F", "18f", 0.0208, 0.3648, 0.2465]], "relaxed_in": "r²SCAN+U (U = 2.7 eV on Mo)", "starting_structure": "a calculated one from the Alexandria database"}, "ground_state": {"method": "r²SCAN+U", "program": "dft", "energy_above_hull_meV_per_atom": 56, "magnetic_order": "ferromagnetic", "kind_of_order_is_decided_in_this_method": false}, "notes_on_the_results": {"notes": ["The remaining notes are on the crystal's structure and ground state.", "The magnetic order is undecided, since the lowest states are too close to rank with confidence.", "The gap depends on the order: in r²SCAN+U and on the same k-points, another state, with opposed spins and no net moment, has a gap that is 0.25 eV wider."]}, "run_times": {"this_property": ["HSE06 single point (8 atoms, 25 k-points, spin-polarised): 11 s on 16 vCPUs (Intel Xeon).", "HSE06 DFPT permittivity and Born charges with their ground state (8 atoms, 25 k-points, further k-points of its own for the field's response, spin-polarised): 2.4 min on 16 vCPUs (Intel Xeon).", "Together these used 41 vCPU-minutes."]}}